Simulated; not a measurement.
{"title": "Sb dissolved in Ta₂C", "series": ["Guests in Ta₂C, between the sites", "Guests in Ta₂C, on the C site", "Guests in Ta₂C, on the Ta site", "Sb in conducting carbides, between the sites", "Sb in conducting carbides, on a metal's site", "Sb in conducting carbides, on a non-metal's site"], "method": "Plane-wave PAW DFT in our DFT code, in a neutral periodic cell of the ideal crystal, of fixed size, at 0 K, with no zero-point energy or spin–orbit coupling. The learned potential PET-OMat-S 1.0 proposed starting structures, and gives none of the values. r²SCAN relaxed them with quicker settings: a 2×2×2 k-mesh, a smearing of 0.2 eV, coarser grids, larger cores for a host's late metals, and plane waves that fade out around 390 eV. r²SCAN's energies are single points at those structures, on a 6×6×6 mesh (interpolated from a coarser one) with that cutoff at 390 eV and a search for lower electronic and magnetic states, and are extrapolated from a smearing of 0.1 eV to none. PBEsol, RPBE and optB86b-vdW gave single points on the coarse mesh, with spin only where r²SCAN has moments and with those structures stretched to each one's own lattice, and take r²SCAN's correction for the mesh. Tantalum has 13 valence electrons.", "definitions": "A solution energy is that of putting one guest atom in the crystal, and is positive where that costs energy. The guest comes from rhombohedral Sb. A removed host atom goes to a reservoir at either of two limits. Each is where the host meets that pure element (body-centred cubic Ta; diamond) or, if that comes first, where the other element's vacancies cost nothing. Each method has its own limits, which are named as in r²SCAN. These are outer bounds, which ignore antisites, the host's other compounds and any that the guest would form. A relaxation volume is by how much the defect would swell the crystal at a fixed shape (which the bulk modulus also assumes), from the cell's pressure. The strain energy is roughly what that swelling would take off the solution energy, and hasn't been taken off. A route's highest saddle includes the making of any vacancy, and so is its activation energy in equilibrium, along its easiest direction. Routes and sites that aren't listed aren't compared, and may be lower.", "known_errors": "These solution energies haven't been checked against measurements. Interstitials' barriers in compounds haven't been checked against measurements. In compounds, activation energies were on average 51% off the measured ones, and 9 of 10 were too high. That misses our mark for the values. In tests, a final mesh 1.6 times as dense moved 9 solution energies by 0.03 eV on average (0.9% of their size, and 0.06 eV at most). Cells of twice the size moved 15 solution energies by 0.05 eV on average (1.4% of their size, and 0.19 eV at most). VASP in our DFT code's place moved 9 solution energies by 0.01 eV on average (0.3% of their size, and 0.03 eV at most).", "host": {"name": "Ta₂C", "structure": "anti-CdI₂ type", "space_group": "P-3m1 (164)", "r²SCAN lattice constants, Å": [3.11, 3.11, 4.942], "r²SCAN bulk modulus, GPa": 270, "supercell": "108 sites, at least 11.85 Å from their images", "formation energy, eV per atom": {"r²SCAN": -0.73, "PBEsol": -0.67, "RPBE": -0.66, "optB86b-vdW": -0.66}, "r²SCAN mean Bader charges, e": {"Ta": 1.0, "C": -2.01}, "r²SCAN chemical potentials, in eV from the pure elements'": {"Ta-rich": {"Ta": 0.0, "C": -2.19}, "C-rich": {"Ta": -1.1, "C": 0.0}}}, "sites": {"on the Ta site": {"solution energy, eV": {"against pure Ta": {"r²SCAN": 4.22, "PBEsol": 3.76, "RPBE": 4.01, "optB86b-vdW": 3.91}, "Ta-rich": {"r²SCAN": 4.22, "PBEsol": 3.76, "RPBE": 4.01, "optB86b-vdW": 3.91}, "C-rich": {"r²SCAN": 3.12, "PBEsol": 2.76, "RPBE": 3.01, "optB86b-vdW": 2.91}}, "agreement": "r²SCAN, PBEsol, RPBE and optB86b-vdW put its value against pure Ta from 3.76 to 4.22 eV, a spread of 11% of r²SCAN's value.", "in r²SCAN": {"guest's nearest atoms' distances, Å": {"C": [2.52, 2.52, 2.52], "Ta": [2.79, 2.79, 2.79, 3.11, 3.11, 3.11, 3.12, 3.12, 3.12]}, "guest's Bader charge, e": -0.29, "guest's Bader volume, Å³": 20.5, "guest's moment, μB": 0.0, "relaxation volume, Å³": 3.1, "those distances in the perfect crystal, Å": {"C": [2.19, 2.19, 2.19]}, "guest's distance from the site, Å": 0.42, "largest move of a host atom, Å": 0.09, "strain energy of the fixed cell, eV": 0.01, "atoms around the guest (x y z from it, Å)": "C 1.59 -0.92 1.74; C 0.00 1.83 1.74; C -1.59 -0.92 1.74; Ta 1.59 0.92 -2.10; Ta 0.00 -1.84 -2.10; Ta -1.59 0.92 -2.10; Ta 3.08 -0.01 0.45; Ta 1.55 -2.66 0.45; Ta 1.53 2.68 0.45; Ta -1.53 2.67 0.45; Ta -1.55 -2.66 0.45; Ta -3.08 -0.01 0.45; Ta 1.54 0.89 2.94; Ta 0.00 -1.78 2.94; Ta -1.54 0.89 2.94"}}, "on the C site": {"solution energy, eV": {"against pure C": {"r²SCAN": 9.15, "PBEsol": 8.62, "RPBE": 8.72, "optB86b-vdW": 8.65}, "Ta-rich": {"r²SCAN": 6.96, "PBEsol": 6.62, "RPBE": 6.73, "optB86b-vdW": 6.66}, "C-rich": {"r²SCAN": 9.15, "PBEsol": 8.62, "RPBE": 8.72, "optB86b-vdW": 8.65}}, "agreement": "r²SCAN, PBEsol, RPBE and optB86b-vdW put its value against pure C from 8.62 to 9.15 eV, a spread of 6% of r²SCAN's value.", "in r²SCAN": {"guest's nearest atoms' distances, Å": {"Ta": [2.5, 2.5, 2.5, 2.5, 2.5, 2.5], "C": [3.15, 3.15, 3.15, 3.15, 3.15, 3.15]}, "guest's Bader charge, e": -0.81, "guest's Bader volume, Å³": 19.0, "guest's moment, μB": 0.0, "relaxation volume, Å³": 21.8, "those distances in the perfect crystal, Å": {"Ta": [2.19, 2.19, 2.19, 2.19, 2.19, 2.19]}, "guest's distance from the site, Å": 0.0, "largest move of a host atom, Å": 0.31, "strain energy of the fixed cell, eV": 0.27, "atoms around the guest (x y z from it, Å)": "Ta -1.77 -1.02 1.43; Ta 1.77 -1.02 1.43; Ta 0.00 2.05 1.43; Ta -1.77 1.02 -1.43; Ta 0.00 -2.05 -1.43; Ta 1.77 1.02 -1.43; C -3.15 0.00 0.00; C -1.57 -2.72 0.00; C 1.57 -2.72 0.00; C -1.57 2.73 0.00; C 3.15 0.00 0.00; C 1.57 2.72 0.00"}}, "added, as an interstitial": {"solution energy, eV": {"r²SCAN": 8.8, "PBEsol": 8.0, "RPBE": 8.37, "optB86b-vdW": 8.1}, "agreement": "r²SCAN, PBEsol, RPBE and optB86b-vdW put it from 8.00 to 8.80 eV, a spread of 9% of r²SCAN's value.", "in r²SCAN": {"form": "The guest is on a site of C, 0.24 Å from its centre. Empty or shared site: C (2.9 Å from the guest). An atom of C (3.7 Å from the guest) lies off the sites, 2.09 Å from an atom of Ta. An atom of C (3.7 Å from the guest) lies off the sites, 2.09 Å from an atom of Ta.", "guest's nearest atoms' distances, Å": {"Ta": [2.49, 2.49, 2.52, 2.53, 2.58, 2.58], "C": [3.12, 3.12]}, "guest's Bader charge, e": -0.98, "guest's Bader volume, Å³": 20.6, "guest's moment, μB": 0.0, "relaxation volume, Å³": 26.7, "atoms around the guest (x y z from it, Å)": "Ta 1.85 0.61 -1.55; Ta -0.40 1.91 1.55; Ta 1.68 -1.27 1.40; Ta -1.94 0.81 -1.40; Ta -1.84 -1.19 1.36; Ta -0.11 -2.19 -1.36; C -1.79 2.55 -0.03; C 3.10 -0.28 0.02; C -3.29 -0.21 0.01; C 1.46 -2.95 -0.01; C -1.68 -2.91 0.00", "strain energy of the fixed cell, eV": 0.4}}}, "compared": {"Ta-rich": {"lowest of these sites": {"r²SCAN": "Ta site", "PBEsol": "Ta site", "RPBE": "Ta site", "optB86b-vdW": "Ta site"}, "each route's highest saddle over the guest on its lowest site, eV": {"as an interstitial": {"r²SCAN": 7.84, "PBEsol": 7.52, "RPBE": 7.47, "optB86b-vdW": 7.41}, "by Ta vacancies": {"r²SCAN": 8.49, "PBEsol": 8.8, "RPBE": 8.11, "optB86b-vdW": 8.43}}, "lowest of these routes": {"r²SCAN": "as an interstitial", "PBEsol": "as an interstitial", "RPBE": "as an interstitial", "optB86b-vdW": "as an interstitial"}}, "C-rich": {"lowest of these sites": {"r²SCAN": "Ta site", "PBEsol": "Ta site", "RPBE": "Ta site", "optB86b-vdW": "Ta site"}, "each route's highest saddle over the guest on its lowest site, eV": {"as an interstitial": {"r²SCAN": 8.94, "PBEsol": 8.52, "RPBE": 8.46, "optB86b-vdW": 8.41}, "by Ta vacancies": {"r²SCAN": 7.39, "PBEsol": 7.8, "RPBE": 7.12, "optB86b-vdW": 7.43}}, "lowest of these routes": {"r²SCAN": "by Ta vacancies", "PBEsol": "by Ta vacancies", "RPBE": "by Ta vacancies", "optB86b-vdW": "by Ta vacancies"}}}, "run_times": ["r²SCAN relaxation of the perfect supercell, in our DFT code (108 atoms): 64 s on 16 vCPUs (AMD EPYC).", "r²SCAN single points at the full cutoff, on the fine mesh with a search for lower electronic states, and on the coarse mesh, in our DFT code (108 atoms): 641 s on 16 vCPUs (AMD EPYC).", "single points in PBEsol, RPBE, optB86b-vdW, in our DFT code (108 atoms): 114 s on 8 vCPUs (AMD EPYC).", "relaxations of a reference crystal or molecule in each functional, in our DFT code, 8 runs (1 to 8 atoms): 4 to 56 s each on 8 vCPUs (AMD EPYC).", "a search for single sites' forms with the learned potential PET-OMat-S 1.0, which only proposes structures, 2 runs (108 atoms): 61 to 63 s each on 4 vCPUs (Intel Xeon).", "r²SCAN relaxations of one site, in our DFT code, 2 runs (108 atoms): 81 to 309 s each on 8 vCPUs (AMD EPYC 9755).", "r²SCAN single points at the full cutoff, on the fine mesh with a search for lower electronic states, and on the coarse mesh, in our DFT code, 8 runs (108 to 109 atoms): 26 to 38 s each on one H100.", "single points in PBEsol, RPBE, optB86b-vdW, in our DFT code, 3 runs (108 to 109 atoms): 11 to 44 s each on one H100.", "a search for forms and paths with the learned potential PET-OMat-S 1.0, which only proposes structures (109 atoms): 3,330 s on 8 vCPUs (AMD EPYC).", "a stretch of the search for the lowest path, which is many r²SCAN relaxations and elastic bands, in our DFT code (109 atoms): 543 s on one H100."]}